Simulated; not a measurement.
{"formula": "LaAlTeO6", "space_group": "P-31c", "property": "infrared spectrum", "method": {"name": "r²SCAN, from the harmonic vibrations at Γ and the Born charges", "program": "dft", "known_error": "In our tests of r²SCAN on 200 measured infrared and Raman lines of 41 crystals, half of the frequencies were within 1.6% and nine in ten within 7%, soft ones worst, but no intensity was compared with a measurement."}, "notes": ["By symmetry, the optical modes are 3A1g + 8Eg, seen in Raman spectra alone; 5A2u + 9Eu, seen in infrared spectra alone; and 4A1u + 5A2g, seen in neither.", "Only a few kinds of bond are examined in naming a mode's motion, so it may also stretch others.", "The lines are at their harmonic, transverse frequencies. Stability away from Γ wasn't calculated. Intensities are areas, averaged over directions and for a mole of the formula as it's written. A relative one has the largest as 100, and is null where symmetry forbids the line. Brackets give the direction of the field that is absorbed. Only the main shares of the kinetic energy are given.", "The values leave out spin–orbit coupling.", "The remaining notes are on the crystal's structure and ground state.", "The gap in r²SCAN is typically 20 to 30% too narrow, by our tests."], "values": {"infrared_active_lines": 14, "strongest_line_cm-1": 525, "its_intensity_km_per_mol": 2311, "total_intensity_km_per_mol": 6962, "highest_polar_longitudinal_frequency_cm-1": 779, "lines": [{"frequency_cm-1": 88, "symmetry": "Eg", "relative_intensity": null, "raman_active": true, "kinetic_energy": "Te 51%, O 39%"}, {"frequency_cm-1": 93, "symmetry": "Eu (⊥ c)", "relative_intensity": 0, "raman_active": false, "kinetic_energy": "La 99%"}, {"frequency_cm-1": 119, "symmetry": "Eu (⊥ c)", "relative_intensity": 17, "raman_active": false, "kinetic_energy": "La 63%, O 17%, Te 17%"}, {"frequency_cm-1": 137, "symmetry": "A2g", "relative_intensity": null, "raman_active": false, "kinetic_energy": "Te 59%, O 37%"}, {"frequency_cm-1": 144, "symmetry": "A2u (∥ c)", "relative_intensity": 13, "raman_active": false, "kinetic_energy": "La 54%, O 35%"}, {"frequency_cm-1": 192, "symmetry": "A1u", "relative_intensity": null, "raman_active": false, "kinetic_energy": "La 97%"}, {"frequency_cm-1": 221, "symmetry": "Eu (⊥ c)", "relative_intensity": 0, "raman_active": false, "kinetic_energy": "O 99%"}, {"frequency_cm-1": 243, "symmetry": "A2u (∥ c)", "relative_intensity": 0, "raman_active": false, "kinetic_energy": "Al 44%, Te 39%, O 16%"}, {"frequency_cm-1": 245, "symmetry": "Eg", "relative_intensity": null, "raman_active": true, "kinetic_energy": "O 99%"}, {"frequency_cm-1": 246, "symmetry": "A2g", "relative_intensity": null, "raman_active": false, "kinetic_energy": "Al 53%, Te 25%, O 23%"}, {"frequency_cm-1": 315, "symmetry": "A2u (∥ c)", "relative_intensity": 10, "raman_active": false, "kinetic_energy": "O 83%"}, {"frequency_cm-1": 324, "symmetry": "A1u", "relative_intensity": null, "raman_active": false, "kinetic_energy": "O 99%"}, {"frequency_cm-1": 326, "symmetry": "Eu (⊥ c)", "relative_intensity": 15, "raman_active": false, "kinetic_energy": "O 84%"}, {"frequency_cm-1": 339, "symmetry": "Eg", "relative_intensity": null, "raman_active": true, "kinetic_energy": "O 83%, Te 16%"}, {"frequency_cm-1": 345, "symmetry": "A2g", "relative_intensity": null, "raman_active": false, "kinetic_energy": "O 83%"}, {"frequency_cm-1": 350, "symmetry": "A1g", "relative_intensity": null, "raman_active": true, "kinetic_energy": "O 100%"}, {"frequency_cm-1": 413, "symmetry": "Eu (⊥ c)", "relative_intensity": 35, "raman_active": false, "kinetic_energy": "O 76%, Te 19%"}, {"frequency_cm-1": 429, "symmetry": "Eg", "relative_intensity": null, "raman_active": true, "kinetic_energy": "O 79%"}, {"frequency_cm-1": 458, "symmetry": "Eg", "relative_intensity": null, "raman_active": true, "kinetic_energy": "Al 68%, O 24%", "motion": "stretches Al–O"}, {"frequency_cm-1": 458, "symmetry": "Eu (⊥ c)", "relative_intensity": 19, "raman_active": false, "kinetic_energy": "Al 67%, O 24%"}, {"frequency_cm-1": 525, "symmetry": "Eu (⊥ c)", "relative_intensity": 100, "raman_active": false, "kinetic_energy": "O 79%, Al 16%", "motion": "stretches Al–O"}, {"frequency_cm-1": 534, "symmetry": "Eg", "relative_intensity": null, "raman_active": true, "kinetic_energy": "O 82%", "motion": "stretches Al–O"}, {"frequency_cm-1": 546, "symmetry": "A2u (∥ c)", "relative_intensity": 36, "raman_active": false, "kinetic_energy": "O 56%, Al 38%", "motion": "stretches Al–O"}, {"frequency_cm-1": 585, "symmetry": "Eu (⊥ c)", "relative_intensity": 4, "raman_active": false, "kinetic_energy": "O 99%", "motion": "stretches Te–O"}, {"frequency_cm-1": 586, "symmetry": "A2g", "relative_intensity": null, "raman_active": false, "kinetic_energy": "O 84%, Al 16%", "motion": "stretches Al–O"}, {"frequency_cm-1": 600, "symmetry": "Eg", "relative_intensity": null, "raman_active": true, "kinetic_energy": "O 98%", "motion": "stretches Te–O"}, {"frequency_cm-1": 620, "symmetry": "A1g", "relative_intensity": null, "raman_active": true, "kinetic_energy": "O 100%", "motion": "stretches Al–O"}, {"frequency_cm-1": 623, "symmetry": "A1u", "relative_intensity": null, "raman_active": false, "kinetic_energy": "O 99%", "motion": "stretches Al–O"}, {"frequency_cm-1": 649, "symmetry": "A2u (∥ c)", "relative_intensity": 35, "raman_active": false, "kinetic_energy": "O 85%", "motion": "stretches Te–O"}, {"frequency_cm-1": 686, "symmetry": "Eu (⊥ c)", "relative_intensity": 16, "raman_active": false, "kinetic_energy": "O 96%", "motion": "stretches Te–O"}, {"frequency_cm-1": 696, "symmetry": "Eg", "relative_intensity": null, "raman_active": true, "kinetic_energy": "O 96%", "motion": "stretches Te–O"}, {"frequency_cm-1": 730, "symmetry": "A1u", "relative_intensity": null, "raman_active": false, "kinetic_energy": "O 99%", "motion": "stretches Te–O"}, {"frequency_cm-1": 731, "symmetry": "A1g", "relative_intensity": null, "raman_active": true, "kinetic_energy": "O 100%", "motion": "stretches Te–O"}, {"frequency_cm-1": 779, "symmetry": "A2g", "relative_intensity": null, "raman_active": false, "kinetic_energy": "O 74%", "motion": "stretches Te–O"}]}, "structure": {"cell": {"a": 5.069, "c": 10.484}, "sites": [["La", "2b", 0, 0, 0], ["Al", "2c", "1/3", "2/3", 0.25], ["Te", "2d", "2/3", "1/3", 0.25], ["O", "12i", 0.0018, 0.3771, 0.1478]], "relaxed_in": "r²SCAN", "starting_structure": "a calculated one from the Alexandria database"}, "ground_state": {"method": "r²SCAN", "program": "dft", "energy_above_hull_meV_per_atom": 0, "magnetic_order": "none"}, "notes_on_the_results": {"notes": ["The Born charges, as means over directions and each element's atoms, are 4.39 for La, 2.93 for Al, 4.96 for Te and −2.05 for O. A line's dipole needn't follow from the mean Born charges, since their principal values run from 2.20 to 3.30 for Al and from −2.82 to −1.29 for O."]}, "run_times": {"this_property": ["r²SCAN DFPT Γ-point phonons, permittivity and Born charges with their ground state (18 atoms, 48 k-points, further k-points of its own for the field's response): 36 s on 16 vCPUs (AMD EPYC)."]}}